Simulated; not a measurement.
{"subject": "A step of wet etching: the Si–O bond of Si(OH)₃–OH, attacked in water by HF₂⁻, with 6 further water molecules", "context": "The molecule can be a dissolved product of etching. The etchant is met in buffered and dilute HF. Clusters and etchants are crossed systematically, so this needn't be a workable etch, and one step's rate isn't a film's etch rate.", "cluster_smiles": "O[Si:1](O)(O)[OH:2]", "etchant_smiles": "[F-:3].F", "numbered_atoms": "1 is the centre, 2 leaves it, and 3 or an atom like it attacks. Protons on N, O, S and halogens are free to move, so the names are of the starting forms.", "total_charge": -1, "method": {"search": "A learned potential (OrbMol-v2), with a correction for the solvent that we fitted to DFT, searched at random for the complexes, intermediates and saddles, with protons passing directly or by way of the other molecules. It kept only paths on which the named etchant breaks the named bond, though a water may bind the centre too, and which leave the cluster's other bonds whole. So an attack by another of the molecules, on another bond or on a capping group may be faster. Most of that search ran on a quicker network that we taught to copy the potential, which then refined the lowest. All structures are closed shells, so no path by way of radicals, or of the solid's own electrons and holes, was searched.", "structures_and_vibrations": "B3LYP-D4 in PySCF, in a C-PCM continuum of water with SMD's radii (but at least 2 Å for metals), then converged the lowest candidates, followed each saddle downhill to both its ends by relaxations in short steps, and gave the vibrations, by differences of its forces. Its basis is def2-SVP on H to F, and def2-TZVP on heavier atoms without the main groups' f functions, with diffuse functions on N, chalcogens and halogens. Every structure, vibration and energy here is from DFT or beyond. ", "energies": "Final energies are single points by PySCF, in the def2-TZVPD basis with density fitting, in SMD's continuum of water at 25 °C, with SMD18's radii for Br and I and at least 2 Å for each metal. Elements past Kr have def2's scalar-relativistic core potentials, and there is no other relativity, no spin–orbit coupling and no counterpoise correction. The second continuum is C-PCM, with 1.2 times the van der Waals radii (1.32 Å for H, and at least 2.4 Å for metals) and no surface tensions. The values in a vacuum are on the same structures. There most ions with two or more negative charges don't bind their last electrons, which only the basis holds in. CCSD(T) is a composite estimate of its basis limit in a vacuum, with ωB97M-V's solvation energy added: Hartree–Fock in quadruple zeta, MP2's correlation extrapolated from triple and quadruple zeta (both by PySCF), and Psi4's DLPNO-CCSD(T) less its local MP2 in triple zeta, with its normal cut-offs, but for a tight one on pairs and looser ones on triples. The bases are jun-cc-pV(n+d)Z for H, B to F and Al to Cl, cc-pwCVnZ for the d block, and aug-cc-pwCVnZ less its highest diffuse shell for the heavier p block, with core potentials from Cu on. The d block's outer cores and the heavier p block's d shells are correlated, and other cores are frozen. On 14 small reactions of ours, the local approximation was 0.014 eV (0.6% of their mean size) from canonical CCSD(T) on average, and at most 0.04 eV (3%), and bound every complex a little too weakly.", "charges_and_bond_orders": "Charges, Wiberg's bond orders (both in intrinsic atomic orbitals) and frontier levels are ωB97M-V's in SMD. Atoms are numbered by their lines in that point's own structure, and angles are in degrees.", "free_energies": "A free energy adds to each method's energy the zero-point and thermal terms of a rigid rotor and harmonic oscillator, with Grimme's free-rotor entropy for soft modes, at 1 mol/L. Each state is the lowest arrangement that was found for it, with no symmetry number or entropy of conformers, so values are for one bond. Changes of conformer and of hydrogen bonds, the moves of protons away from an intermediate's centre or within the reactants' and products' complexes, and a metal's uptake of water are all taken to be fast.", "barriers_and_rates": "The barrier is the largest rise in free energy along the path, from the separate reactants, their complex, or any intermediate that is reached before that rise's top. B3LYP-D4, with estimated thermal terms, judges which minima off the path are so reached. But where such a minimum seemed deep enough to raise the barrier, and its way in lay within about 30 kJ/mol of that top, ωB97M-V at 25 °C settles it for all methods. Every method's barrier is along the path that is lowest by ωB97M-V, which needn't be its own lowest. Rates are Eyring's, with no tunnelling or recrossing. The continuum is that of pure water at 25 °C at every temperature, which is a rough stand-in for a hot or concentrated bath, and its own entropy is counted in the energy. Bringing molecules together costs a gas's entropy here, so a barrier from the separate reactants probably grows too fast with temperature, by roughly 15 kJ/mol in 100 K, and these rates give no reliable activation energy."}, "known_errors": "These calculations missed their check against measurements, in every method. On 31 measured rates of molecules in water, ωB97M-V's barriers are 13 kJ/mol (17%) off on average, which is over a hundredfold in rate. It orders 49 of 53 clearly different pairs of molecules' rates rightly, but its differences are about as far off as the measured ones are large. Against 19 etch rates of Si, Ge and their compounds, each taken as one site's barrier, it's 27 kJ/mol (30%) off, and orders only 16 of 21 clear pairs rightly, so it doesn't predict selectivities. Its 22 activation energies are 30 kJ/mol (51%) too low on average. No molecule tested an oxidation, fluoride's attack on Si, or any bond of Si or Ge but Si–O, and nothing tested HfO₂, ZrO₂, a low-k film or any III–V compound but AlN. For Si–O bonds, ωB97M-V's barriers are 13 kJ/mol (19%) too high on average for four methylsiloxanes with H₃O⁺ and OH⁻, but 30 (30%) too low against six etch rates of silica. In our own tests, three new searches in place of the one, with an earlier and less thorough way of following them up, moved 102 barriers by 4 kJ/mol (6%) on average, 13 of them by over 10, and by at most 26. Converging and vibrating the structures again in a triple-zeta basis on every atom moved 21 smaller cases' barriers by 1.2 kJ/mol (1.4%) on average, and by at most 4. The forces leave out the grid's response. Adding it, on a finer grid, moved 34 structures' free energies by 0.3 kJ/mol on average (0.4% of a typical barrier), and by at most 3.", "separate_reactants": {"about": "The zero of every level is the cluster alone at 1 mol/L, and the etchant together with its waters at 1 mol/L, each in the continuum.", "cluster": {"centre": "Si2", "centre's_charge": 1.97, "centre's_neighbours": [{"atoms": "Si2–O5", "group": "OH, which leaves", "length_ang": 1.635, "bond_order": 0.75, "charge": -0.92, "hydrogen_bonds_accepted": 0}, {"atoms": "Si2–O1", "group": "OH", "length_ang": 1.635, "bond_order": 0.75, "charge": -0.92, "hydrogen_bonds_accepted": 0, "angle_from_the_leaving_atom": 114}, {"atoms": "Si2–O3", "group": "OH", "length_ang": 1.635, "bond_order": 0.75, "charge": -0.92, "hydrogen_bonds_accepted": 0, "angle_from_the_leaving_atom": 101}, {"atoms": "Si2–O4", "group": "OH", "length_ang": 1.635, "bond_order": 0.75, "charge": -0.92, "hydrogen_bonds_accepted": 0, "angle_from_the_leaving_atom": 114}], "highest_filled_eV": -11.397, "lowest_empty_eV": 0.559}, "etchant_with_its_waters": {"molecules": "HF₂⁻ + 6 H₂O", "highest_filled_eV": -11.17}}, "mechanism": "associative: the centre takes a new group, and the bond breaks afterwards", "lowest_path_found": [{"point": "the reactants' complex", "molecules": "SiH₄O₄ + 2 F⁻ + H₃O⁺ + 5 H₂O", "free_energy_at_25_C_kJ_per_mol": {"PBE0-D3(BJ)": 9.6, "r²SCAN-D4": 8.3, "LC-ωPBE-D3(BJ)": 17.3, "ωB97M-V in C-PCM": 16.1}, "centre": "Si2", "centre's_charge": 1.93, "centre's_neighbours": [{"atoms": "Si2–O5", "group": "OH, which leaves", "length_ang": 1.635, "bond_order": 0.76, "charge": -0.94, "hydrogen_bonds_accepted": 0}, {"atoms": "Si2–O1", "group": "OH", "length_ang": 1.642, "bond_order": 0.73, "charge": -0.92, "hydrogen_bonds_accepted": 1, "angle_from_the_leaving_atom": 111}, {"atoms": "Si2–O3", "group": "OH", "length_ang": 1.628, "bond_order": 0.77, "charge": -0.94, "hydrogen_bonds_accepted": 0, "angle_from_the_leaving_atom": 107}, {"atoms": "Si2–O4", "group": "OH", "length_ang": 1.644, "bond_order": 0.72, "charge": -0.92, "hydrogen_bonds_accepted": 1, "angle_from_the_leaving_atom": 111}]}, {"point": "saddle 1", "what": "Between the two ends of its descents, Si2–F6 forms.", "unstable_mode_per_cm": "173i", "that_mode_mostly_changes": ["Si2–F6"], "free_energy_at_25_C_kJ_per_mol": {"PBE0-D3(BJ)": 50.8, "r²SCAN-D4": 45.3, "LC-ωPBE-D3(BJ)": 54.0, "ωB97M-V in C-PCM": 54.1}, "centre": "Si2", "centre's_charge": 1.91, "centre's_neighbours": [{"atoms": "Si2–O5", "group": "OH, which leaves", "length_ang": 1.665, "bond_order": 0.69, "charge": -0.89, "hydrogen_bonds_accepted": 1}, {"atoms": "Si2–O1", "group": "OH", "length_ang": 1.657, "bond_order": 0.73, "charge": -0.92, "hydrogen_bonds_accepted": 0, "angle_from_the_leaving_atom": 119}, {"atoms": "Si2–O3", "group": "OH", "length_ang": 1.649, "bond_order": 0.72, "charge": -0.91, "hydrogen_bonds_accepted": 1, "angle_from_the_leaving_atom": 119}, {"atoms": "Si2–O4", "group": "OH", "length_ang": 1.68, "bond_order": 0.66, "charge": -0.95, "hydrogen_bonds_accepted": 0, "angle_from_the_leaving_atom": 94}, {"atoms": "Si2–F6", "group": "F", "length_ang": 2.166, "bond_order": 0.23, "charge": -0.66, "hydrogen_bonds_accepted": 1, "angle_from_the_leaving_atom": 81}]}, {"point": "intermediate 1", "what": "an adduct", "molecules": "SiH₄O₄F⁻ + F⁻ + H₃O⁺ + 5 H₂O", "free_energy_at_25_C_kJ_per_mol": {"PBE0-D3(BJ)": 38.4, "r²SCAN-D4": 33.1, "LC-ωPBE-D3(BJ)": 41.2, "ωB97M-V in C-PCM": 43.2}, "centre": "Si2", "centre's_charge": 1.91, "centre's_neighbours": [{"atoms": "Si2–O5", "group": "OH, which leaves", "length_ang": 1.744, "bond_order": 0.55, "charge": -0.87, "hydrogen_bonds_accepted": 1}, {"atoms": "Si2–O1", "group": "OH", "length_ang": 1.679, "bond_order": 0.71, "charge": -0.92, "hydrogen_bonds_accepted": 0, "angle_from_the_leaving_atom": 91}, {"atoms": "Si2–O3", "group": "OH", "length_ang": 1.701, "bond_order": 0.64, "charge": -0.86, "hydrogen_bonds_accepted": 2, "angle_from_the_leaving_atom": 92}, {"atoms": "Si2–O4", "group": "OH", "length_ang": 1.689, "bond_order": 0.67, "charge": -0.89, "hydrogen_bonds_accepted": 1, "angle_from_the_leaving_atom": 89}, {"atoms": "Si2–F6", "group": "F", "length_ang": 1.759, "bond_order": 0.47, "charge": -0.67, "hydrogen_bonds_accepted": 0, "angle_from_the_leaving_atom": 178}]}, {"point": "saddle 2", "what": "Between the two ends of its descents, H23 moves from O10 to O5.", "unstable_mode_per_cm": "426i", "that_mode_mostly_changes": ["O5–H23", "O10–H23"], "free_energy_at_25_C_kJ_per_mol": {"PBE0-D3(BJ)": 34.0, "r²SCAN-D4": 27.5, "LC-ωPBE-D3(BJ)": 36.1, "ωB97M-V in C-PCM": 37.0}, "note": "By ωB97M-V, with the thermal terms, it lies under a neighbouring minimum, and so is no barrier from that side.", "centre": "Si2", "centre's_charge": 1.91, "centre's_neighbours": [{"atoms": "Si2–O5", "group": "OH, which leaves", "length_ang": 1.759, "bond_order": 0.53, "charge": -0.83, "hydrogen_bonds_accepted": 1}, {"atoms": "Si2–O1", "group": "OH", "length_ang": 1.676, "bond_order": 0.71, "charge": -0.92, "hydrogen_bonds_accepted": 0, "angle_from_the_leaving_atom": 90}, {"atoms": "Si2–O3", "group": "OH", "length_ang": 1.695, "bond_order": 0.65, "charge": -0.87, "hydrogen_bonds_accepted": 2, "angle_from_the_leaving_atom": 91}, {"atoms": "Si2–O4", "group": "OH", "length_ang": 1.686, "bond_order": 0.67, "charge": -0.89, "hydrogen_bonds_accepted": 1, "angle_from_the_leaving_atom": 89}, {"atoms": "Si2–F6", "group": "F", "length_ang": 1.749, "bond_order": 0.48, "charge": -0.66, "hydrogen_bonds_accepted": 0, "angle_from_the_leaving_atom": 179}], "other_changing_bonds": [{"atoms": "O5–H23", "length_ang": 1.267, "bond_order": 0.37}, {"atoms": "O10–H23", "length_ang": 1.155, "bond_order": 0.47}]}, {"point": "intermediate 2", "what": "an adduct", "molecules": "SiH₅O₄F + F⁻ + 6 H₂O", "free_energy_at_25_C_kJ_per_mol": {"PBE0-D3(BJ)": 26.0, "r²SCAN-D4": 19.9, "LC-ωPBE-D3(BJ)": 27.4, "ωB97M-V in C-PCM": 25.0}, "note": "It's the same molecule as intermediate 3, but for its conformer and any protons away from the centre, with a like group named as the one that leaves. So no saddle need be crossed between them.", "centre": "Si2", "centre's_charge": 1.92, "centre's_neighbours": [{"atoms": "Si2–O5", "group": "OH₂, which leaves", "length_ang": 1.876, "bond_order": 0.41, "charge": -0.72, "hydrogen_bonds_accepted": 0}, {"atoms": "Si2–O1", "group": "OH", "length_ang": 1.689, "bond_order": 0.65, "charge": -0.87, "hydrogen_bonds_accepted": 2, "angle_from_the_leaving_atom": 88}, {"atoms": "Si2–O3", "group": "OH", "length_ang": 1.669, "bond_order": 0.71, "charge": -0.93, "hydrogen_bonds_accepted": 0, "angle_from_the_leaving_atom": 85}, {"atoms": "Si2–O4", "group": "OH", "length_ang": 1.649, "bond_order": 0.75, "charge": -0.94, "hydrogen_bonds_accepted": 0, "angle_from_the_leaving_atom": 91}, {"atoms": "Si2–F7", "group": "F", "length_ang": 1.705, "bond_order": 0.51, "charge": -0.65, "hydrogen_bonds_accepted": 0, "angle_from_the_leaving_atom": 177}]}, {"point": "saddle 3", "what": "Between the two ends of its descents, Si2–O5 breaks.", "unstable_mode_per_cm": "145i", "that_mode_mostly_changes": ["Si2–O5"], "free_energy_at_25_C_kJ_per_mol": {"PBE0-D3(BJ)": 32.8, "r²SCAN-D4": 26.0, "LC-ωPBE-D3(BJ)": 35.9, "ωB97M-V in C-PCM": 25.5}, "centre": "Si2", "centre's_charge": 1.94, "centre's_neighbours": [{"atoms": "Si2–O5", "group": "OH₂, which leaves", "length_ang": 2.262, "bond_order": 0.22, "charge": -0.76, "hydrogen_bonds_accepted": 0}, {"atoms": "Si2–O1", "group": "OH", "length_ang": 1.655, "bond_order": 0.73, "charge": -0.92, "hydrogen_bonds_accepted": 0, "angle_from_the_leaving_atom": 78}, {"atoms": "Si2–O3", "group": "OH", "length_ang": 1.642, "bond_order": 0.73, "charge": -0.92, "hydrogen_bonds_accepted": 1, "angle_from_the_leaving_atom": 87}, {"atoms": "Si2–O4", "group": "OH", "length_ang": 1.631, "bond_order": 0.78, "charge": -0.93, "hydrogen_bonds_accepted": 0, "angle_from_the_leaving_atom": 84}, {"atoms": "Si2–F7", "group": "F", "length_ang": 1.662, "bond_order": 0.55, "charge": -0.63, "hydrogen_bonds_accepted": 0, "angle_from_the_leaving_atom": 173}]}, {"point": "the products' complex", "molecules": "SiH₃O₃F + F⁻ + 7 H₂O", "free_energy_at_25_C_kJ_per_mol": {"PBE0-D3(BJ)": -8.2, "r²SCAN-D4": -10.4, "LC-ωPBE-D3(BJ)": 1.4, "ωB97M-V in C-PCM": -5.7}, "centre": "Si2", "centre's_charge": 1.99, "centre's_neighbours": [{"atoms": "Si2–O5", "group": "OH₂, which leaves", "length_ang": 3.679, "bond_order": 0, "charge": -0.79, "hydrogen_bonds_accepted": 1}, {"atoms": "Si2–O1", "group": "OH", "length_ang": 1.625, "bond_order": 0.76, "charge": -0.93, "hydrogen_bonds_accepted": 1}, {"atoms": "Si2–O3", "group": "OH", "length_ang": 1.623, "bond_order": 0.78, "charge": -0.95, "hydrogen_bonds_accepted": 0}, {"atoms": "Si2–O4", "group": "OH", "length_ang": 1.62, "bond_order": 0.79, "charge": -0.95, "hydrogen_bonds_accepted": 0}, {"atoms": "Si2–F7", "group": "F", "length_ang": 1.611, "bond_order": 0.61, "charge": -0.59, "hydrogen_bonds_accepted": 0}]}], "barrier": {"at_25_C_kJ_per_mol": {"ωB97M-V": 53.0, "PBE0-D3(BJ)": 50.8, "r²SCAN-D4": 45.3, "LC-ωPBE-D3(BJ)": 54.0, "ωB97M-V in C-PCM": 54.1}, "range_over_the_methods_kJ_per_mol": 8.8, "that_range_as_percent_of_ωB97M-V's_barrier": 17, "by_ωB97M-V_it_runs": "from the separate reactants to saddle 1", "its_parts_by_ωB97M-V_kJ_per_mol": {"energy_in_a_vacuum": -42.1, "the_continuum": 26.7, "zero_point_energy": 13.2, "thermal_enthalpy": -3.1, "minus_T_times_entropy": 58.2}, "the_same_rise_by_the_structures'_B3LYP-D4_kJ_per_mol": 45.1}, "rates": [{"celsius": 25, "barrier_by_ωB97M-V_kJ_per_mol": 53.0, "log10_of_the_rate_per_second_with_1_mol_per_L_of_etchant": {"ωB97M-V": 3.5, "PBE0-D3(BJ)": 3.9, "r²SCAN-D4": 4.9, "LC-ωPBE-D3(BJ)": 3.3, "ωB97M-V in C-PCM": 3.3}, "log10_of_the_dilute_rate_constant_from_the_separate_reactants_by_ωB97M-V_L_per_mol_s": 3.5}, {"celsius": 80, "barrier_by_ωB97M-V_kJ_per_mol": 64.3, "log10_of_the_rate_per_second_with_1_mol_per_L_of_etchant": {"ωB97M-V": 3.4, "PBE0-D3(BJ)": 3.7, "r²SCAN-D4": 4.5, "LC-ωPBE-D3(BJ)": 3.2, "ωB97M-V in C-PCM": 3.2}}], "another_path": {"mechanism": "associative: the centre takes a new group, and the bond breaks afterwards", "points": ["the reactants' complex", {"point": "saddle 4", "what": "Between the two ends of its descents, Si2–F6 forms and H18 moves from F7 to O3.", "unstable_mode_per_cm": "194i", "that_mode_mostly_changes": ["Si2–F6"], "free_energy_at_25_C_kJ_per_mol": {"ωB97M-V": 61.4, "PBE0-D3(BJ)": 60.1, "r²SCAN-D4": 56.8, "LC-ωPBE-D3(BJ)": 60.5, "ωB97M-V in C-PCM": 58.2}, "centre": "Si2", "centre's_charge": 1.92, "centre's_neighbours": [{"atoms": "Si2–O5", "group": "OH, which leaves", "length_ang": 1.644, "bond_order": 0.73, "charge": -0.9, "hydrogen_bonds_accepted": 1}, {"atoms": "Si2–O1", "group": "OH", "length_ang": 1.647, "bond_order": 0.74, "charge": -0.92, "hydrogen_bonds_accepted": 0, "angle_from_the_leaving_atom": 116}, {"atoms": "Si2–O3", "group": "OH", "length_ang": 1.686, "bond_order": 0.61, "charge": -0.83, "hydrogen_bonds_accepted": 1, "angle_from_the_leaving_atom": 100}, {"atoms": "Si2–O4", "group": "OH", "length_ang": 1.645, "bond_order": 0.74, "charge": -0.92, "hydrogen_bonds_accepted": 0, "angle_from_the_leaving_atom": 118}, {"atoms": "Si2–F6", "group": "F", "length_ang": 2.33, "bond_order": 0.18, "charge": -0.73, "hydrogen_bonds_accepted": 1, "angle_from_the_leaving_atom": 85}], "other_changing_bonds": [{"atoms": "O3–H18", "length_ang": 1.267, "bond_order": 0.36}, {"atoms": "F7–H18", "length_ang": 1.087, "bond_order": 0.46}]}, {"point": "intermediate 3", "what": "an adduct", "molecules": "SiH₅O₄F + F⁻ + 6 H₂O", "free_energy_at_25_C_kJ_per_mol": {"ωB97M-V": 21.3, "PBE0-D3(BJ)": 22.5, "r²SCAN-D4": 19.4, "LC-ωPBE-D3(BJ)": 21.6, "ωB97M-V in C-PCM": 20.8}, "note": "It's the same molecule as intermediate 2, but for its conformer and any protons away from the centre, with a like group named as the one that leaves. So no saddle need be crossed between them.", "centre": "Si2", "centre's_charge": 1.93, "centre's_neighbours": [{"atoms": "Si2–O5", "group": "OH, which leaves", "length_ang": 1.677, "bond_order": 0.68, "charge": -0.89, "hydrogen_bonds_accepted": 1}, {"atoms": "Si2–O1", "group": "OH", "length_ang": 1.665, "bond_order": 0.71, "charge": -0.92, "hydrogen_bonds_accepted": 0, "angle_from_the_leaving_atom": 119}, {"atoms": "Si2–O3", "group": "OH₂", "length_ang": 1.86, "bond_order": 0.42, "charge": -0.74, "hydrogen_bonds_accepted": 0, "angle_from_the_leaving_atom": 88}, {"atoms": "Si2–O4", "group": "OH", "length_ang": 1.671, "bond_order": 0.69, "charge": -0.89, "hydrogen_bonds_accepted": 1, "angle_from_the_leaving_atom": 120}, {"atoms": "Si2–F6", "group": "F", "length_ang": 1.704, "bond_order": 0.51, "charge": -0.65, "hydrogen_bonds_accepted": 0, "angle_from_the_leaving_atom": 92}], "imaginary_modes_counted_as_real_per_cm": ["6i"]}, "intermediate 2", "saddle 3", "the products' complex"], "barrier_at_25_C_kJ_per_mol": {"ωB97M-V": 61.4, "PBE0-D3(BJ)": 60.1, "r²SCAN-D4": 56.8, "LC-ωPBE-D3(BJ)": 60.5, "ωB97M-V in C-PCM": 58.2}}, "net_reaction": {"about": "That bond's reaction with the neutral reagent, between separate molecules in the continuum with no explicit water, each at 1 mol/L but for water, which is pure. Against eight measured equilibria, ωB97M-V's net reactions are 28 kJ/mol (109%) too favourable for the four in which HF replaces a borate's OH, and 6 (47%) off on average for the rest. Against the NBS tables (Wagman et al., J. Phys. Chem. Ref. Data 11, Suppl. 2, 1982), ωB97M-V in SMD hydrates a lone HF 14 kJ/mol (43%) too weakly, and a water 4 kJ/mol (16%) too strongly, which by itself makes the side with HF too high.", "smiles": "F + O[Si](O)(O)O >> O + O[Si](O)(O)F", "free_energy_at_25_C_kJ_per_mol": {"ωB97M-V": -34.2, "PBE0-D3(BJ)": -32.8, "r²SCAN-D4": -36.2, "LC-ωPBE-D3(BJ)": -33.0, "CCSD(T)": -35.1, "ωB97M-V in C-PCM": -31.8}}, "other_saddles_or_held_points": {"about": "These are the structures' own B3LYP-D4 energies, with no thermal terms, above the reactants' complex. None is on the paths above.", "list": [{"between": ["the reactants' complex", "intermediate 2"], "is_a_saddle": true, "energy_kJ_per_mol": 76.3, "changing_bonds_ang": ["Si–F 2.21", "O–H 1.34", "F–H 1.04"]}]}, "starts_in_the_search": 9466, "series": ["Si–OH, with OH or OSiH₃ on the centre, in which what changes is the number of OSiH₃ groups on the centre", "Si–OH, with OH or F on the centre, in which what changes is the number of F groups on the centre", "Si(OH)₃ bound to a precursor's leftover group, in which what changes is the group that leaves", "Si–OH, with OH or CH₃ on the centre, in which what changes is the number of CH₃ groups on the centre", "Si(OH)₃–OH with each etchant"], "structures_ang": {"the separate cluster": ["O -0.570 -1.533 0.011", "Si 0.000 -0.001 0.001", "O -1.111 1.107 -0.460", "O 1.263 -0.134 -1.029", "O 0.416 0.558 1.480", "H -1.345 -1.737 0.555", "H -1.536 1.007 -1.324", "H 1.793 0.654 -1.218", "H 1.091 0.079 1.984"], "the reactants' complex": ["O -1.669 -0.282 -0.251", "Si -1.222 1.281 -0.021", "O -1.443 2.069 -1.429", "O 0.364 1.396 0.393", "O -2.162 2.012 1.099", "F 1.085 0.424 2.639", "F -1.425 -2.062 1.543", "O 1.799 -1.812 -0.783", "O 2.281 0.856 -1.437", "O -1.252 1.246 3.547", "O 0.942 -1.858 1.697", "O -0.514 -1.614 -2.319", "O 0.175 0.918 -3.299", "H -1.606 -0.959 0.494", "H -0.904 1.724 -2.190", "H 0.674 1.037 1.279", "H -1.929 1.789 2.039", "H 1.064 -0.921 2.109", "H 2.136 -0.911 -0.995", "H 0.998 -1.892 -1.352", "H 1.655 1.156 -0.731", "H 3.080 1.396 -1.340", "H -1.744 0.482 3.884", "H -0.358 0.891 3.299", "H 1.294 -1.824 0.746", "H -0.142 -1.994 1.634", "H -1.047 -1.195 -1.598", "H -1.065 -2.319 -2.690", "H -0.091 -0.017 -3.157", "H 1.024 0.985 -2.808"], "saddle 1": ["O -0.913 3.307 1.714", "Si -0.442 2.391 0.416", "O -1.401 1.106 0.030", "O -0.853 3.431 -0.838", "O 1.172 2.348 0.009", "F 0.278 1.110 2.008", "F -0.409 -2.722 1.416", "O -2.244 -0.874 1.670", "O 2.355 -1.348 -0.747", "O 0.018 -2.799 -1.168", "O 1.356 -1.059 1.628", "O 1.667 0.827 -2.299", "O -0.852 -0.358 -2.262", "H -0.730 2.869 2.559", "H -1.610 0.410 0.704", "H -1.802 3.560 -0.968", "H 1.706 1.867 0.659", "H 0.899 -0.136 1.772", "H -1.608 -1.632 1.575", "H -3.077 -1.190 1.290", "H 1.645 -1.968 -1.032", "H 2.214 -0.548 -1.314", "H -0.212 -2.868 -0.202", "H -0.149 -3.672 -1.552", "H 1.799 -1.075 0.707", "H 0.601 -1.788 1.581", "H 0.771 0.431 -2.418", "H 1.540 1.461 -1.560", "H -1.110 0.161 -1.465", "H -0.609 -1.243 -1.911"], "intermediate 1": ["O 2.067 -2.526 0.345", "Si 1.678 -0.966 0.828", "O 1.558 0.255 -0.351", "O 1.462 -0.531 2.446", "O -0.025 -1.328 0.717", "F 3.391 -0.599 0.986", "F -2.440 1.681 -0.254", "O 0.223 -0.285 -2.738", "O -0.840 -2.533 -1.644", "O -1.900 0.097 1.505", "O 0.051 2.569 0.273", "O -2.053 1.276 -2.792", "O -0.252 1.617 2.888", "H 3.020 -2.675 0.272", "H 2.417 0.651 -0.562", "H 2.294 -0.278 2.871", "H -0.297 -1.815 -0.094", "H -2.175 0.747 0.720", "H 0.692 -0.037 -1.909", "H -0.573 0.300 -2.772", "H -0.452 -1.776 -2.158", "H -0.296 -3.301 -1.873", "H -1.111 -0.525 1.143", "H -1.420 0.692 2.163", "H -0.874 2.330 0.029", "H 0.573 1.775 0.022", "H -2.794 0.755 -3.134", "H -2.254 1.415 -1.826", "H -0.084 2.124 2.057", "H 0.411 0.889 2.842"], "saddle 2": ["O 2.233 -2.058 0.054", "Si 1.709 -0.604 0.701", "O 1.419 0.721 -0.315", "O 1.464 -0.381 2.354", "O 0.042 -1.144 0.547", "F 3.368 -0.081 0.881", "F -2.393 1.835 -0.330", "O -1.453 -1.199 -3.334", "O -0.667 -2.908 -1.376", "O -1.961 0.009 1.267", "O -0.187 2.870 0.787", "O -0.645 1.074 -2.152", "O -0.570 1.373 3.116", "H 3.195 -2.115 -0.032", "H 2.220 1.228 -0.515", "H 2.256 -0.052 2.804", "H -0.165 -1.786 -0.181", "H -2.186 0.753 0.581", "H -0.972 -1.274 -4.172", "H -1.141 -0.342 -2.928", "H -0.930 -2.345 -2.151", "H 0.104 -3.410 -1.679", "H -1.012 -0.536 0.898", "H -1.622 0.498 2.070", "H -1.048 2.612 0.376", "H 0.430 2.196 0.433", "H -1.355 1.377 -1.528", "H 0.120 0.897 -1.560", "H -0.420 2.053 2.417", "H 0.170 0.740 2.967"], "intermediate 2": ["O -1.872 -0.502 0.098", "Si -1.704 0.034 -1.495", "O -1.918 1.659 -1.809", "O -1.162 -1.036 -2.626", "O 0.059 0.526 -1.081", "F 1.922 -1.045 -0.451", "F -3.329 -0.335 -1.855", "O 0.127 -2.209 1.154", "O -1.324 1.339 2.163", "O 0.730 2.454 0.608", "O 2.533 0.670 1.529", "O 0.595 -0.414 3.252", "O 1.509 -1.674 -2.965", "H -2.751 -0.870 0.278", "H -2.827 1.887 -2.049", "H -0.196 -1.190 -2.750", "H 0.219 1.335 -0.515", "H 0.448 -1.146 2.607", "H 0.864 -1.896 0.578", "H -0.639 -1.695 0.819", "H -1.581 0.696 1.467", "H -0.682 1.919 1.704", "H 1.497 1.929 0.968", "H 1.086 3.302 0.303", "H 1.947 0.311 2.236", "H 2.418 0.025 0.790", "H -0.100 0.238 3.001", "H 1.788 -1.536 -2.023", "H 0.775 -0.146 -0.824", "H 1.569 -2.630 -3.112"], "saddle 3": ["O -2.139 1.632 -1.641", "Si -1.959 -0.004 -1.466", "O -1.848 -0.548 0.079", "O -1.333 -0.930 -2.653", "O 0.163 0.745 -1.233", "F 2.069 -0.941 -0.519", "F -3.550 -0.397 -1.744", "O 0.221 -2.065 0.877", "O -1.459 1.323 2.139", "O 0.639 2.578 0.790", "O 2.457 0.718 1.568", "O 0.459 -0.470 3.163", "O 1.287 -1.640 -2.926", "H -3.050 1.907 -1.824", "H -1.073 -1.114 0.342", "H -0.361 -1.102 -2.731", "H 0.231 1.489 -0.593", "H 0.359 -1.171 2.483", "H 0.991 -1.735 0.330", "H 0.154 -3.018 0.716", "H -1.707 0.701 1.420", "H -0.793 1.908 1.717", "H 1.402 2.019 1.096", "H 0.977 3.479 0.684", "H 1.846 0.309 2.225", "H 2.403 0.110 0.791", "H -0.244 0.178 2.923", "H 1.682 -1.467 -2.032", "H 0.868 0.109 -0.952", "H 1.309 -2.603 -3.033"], "the products' complex": ["O -1.813 0.847 -0.916", "Si -2.321 -0.593 -1.472", "O -2.325 -1.740 -0.323", "O -1.591 -1.027 -2.852", "O 0.664 1.550 -1.301", "F 1.779 -0.724 -0.537", "F -3.876 -0.409 -1.851", "O 0.072 -2.196 0.744", "O -1.446 1.636 1.773", "O 1.040 2.811 1.162", "O 2.276 0.489 1.819", "O -0.102 -0.505 2.961", "O 0.961 -1.751 -2.794", "H -0.866 1.144 -1.122", "H -1.446 -1.962 0.097", "H -0.626 -1.299 -2.846", "H 0.825 2.149 -0.538", "H -0.103 -1.199 2.265", "H 0.759 -1.673 0.238", "H 0.384 -3.113 0.758", "H -1.692 1.324 0.876", "H -0.641 2.177 1.618", "H 1.600 2.048 1.468", "H 1.506 3.619 1.425", "H 1.520 0.135 2.343", "H 2.180 0.037 0.947", "H -0.647 0.223 2.577", "H 1.343 -1.363 -1.960", "H 1.124 0.709 -1.043", "H 1.461 -1.345 -3.518"], "saddle 4": ["O 1.686 1.867 -2.031", "Si 0.969 1.413 -0.620", "O 1.235 -0.251 -0.676", "O 1.752 1.707 0.796", "O -0.674 1.447 -0.605", "F 0.830 3.735 -0.483", "F 1.867 -1.594 1.152", "O -1.980 -0.342 1.091", "O 0.002 -0.771 3.009", "O -1.749 -2.698 -0.319", "O -0.154 -1.769 -2.278", "O -1.678 4.002 -0.603", "O 0.388 -3.910 1.013", "H 1.646 2.833 -2.132", "H 0.712 -0.806 -1.339", "H 1.746 2.661 0.986", "H -1.139 2.318 -0.636", "H 1.587 -0.965 0.311", "H -1.557 0.308 0.486", "H -1.319 -0.466 1.811", "H 0.299 0.069 3.390", "H 0.735 -1.050 2.419", "H 0.988 -3.135 1.055", "H -1.878 -1.866 0.204", "H -0.670 -1.270 -2.930", "H -0.820 -2.128 -1.627", "H -0.677 4.086 -0.579", "H -1.945 4.309 -1.482", "H 0.846 -4.549 0.446", "H -1.046 -3.187 0.169"], "intermediate 3": ["O 2.268 1.824 -2.052", "Si 0.971 2.028 -1.028", "O 1.095 0.242 -0.524", "O 1.199 2.396 0.586", "O -0.568 1.700 -1.610", "F 0.861 3.670 -1.468", "F 0.432 -0.743 1.681", "O -2.583 0.208 -0.430", "O -1.848 0.420 2.241", "O -1.829 -2.353 -1.087", "O 0.412 -1.517 -2.318", "O 2.356 0.866 2.643", "O -0.572 -3.127 1.266", "H 2.690 0.953 -2.021", "H 0.789 -0.111 0.383", "H 1.192 3.346 0.771", "H -0.994 2.467 -2.021", "H 0.856 -0.449 -1.224", "H -1.862 0.729 -0.850", "H -2.406 0.288 0.537", "H -2.340 -0.155 2.846", "H -0.976 -0.035 2.100", "H -0.132 -2.255 1.448", "H -2.158 -1.451 -0.840", "H 1.034 -2.258 -2.379", "H -0.422 -1.901 -1.924", "H 1.706 0.151 2.459", "H 2.106 1.519 1.957", "H 0.153 -3.752 1.114", "H -1.429 -2.702 -0.255"]}, "run_times": ["search by a learned potential (OrbMol-v2) plus a model of solvation (30 atoms): 1,022 s on 32 vCPUs (AMD EPYC).", "convergence of saddles, with the descents to their ends, by B3LYP-D4 in C-PCM water, in PySCF, 5 runs (30 atoms): 283 to 876 s each on 8 vCPUs (AMD EPYC, Intel Xeon).", "relaxation of the lowest candidates by B3LYP-D4 in C-PCM water, in PySCF, 5 runs (30 atoms): 437 to 539 s each on 8 vCPUs (AMD EPYC, Intel Xeon).", "vibrations by B3LYP-D4 in C-PCM water, in PySCF, 9 runs (30 atoms): 553 to 969 s each on 32 vCPUs (AMD EPYC, Intel Xeon).", "def2-TZVPD single points in PySCF, in four functionals in SMD water, and in ωB97M-V also in C-PCM and a vacuum, 10 runs (30 atoms): 659 to 854 s each on 8 vCPUs (AMD EPYC, Intel Xeon).", "search by a learned potential (OrbMol-v2) plus a model of solvation, 4 runs (2 to 9 atoms): 10 to 208 s each on 4 vCPUs (AMD EPYC).", "relaxation of the lowest candidates by B3LYP-D4 in C-PCM water, in PySCF, 5 runs (2 to 21 atoms): 12 to 281 s each on 4 vCPUs (AMD EPYC).", "vibrations by B3LYP-D4 in C-PCM water, in PySCF, 4 runs (2 to 9 atoms): 7 to 67 s each on 4 vCPUs (AMD EPYC).", "search by a learned potential (OrbMol-v2) plus a model of solvation (21 atoms): 1,103 s on 16 vCPUs (AMD EPYC).", "vibrations by B3LYP-D4 in C-PCM water, in PySCF (21 atoms): 340 s on 16 vCPUs (AMD EPYC).", "def2-TZVPD single points in PySCF, in four functionals in SMD water, and in ωB97M-V also in C-PCM and a vacuum, 5 runs (2 to 21 atoms): 11 to 374 s each on 4 vCPUs (AMD EPYC, Intel Xeon)."]}